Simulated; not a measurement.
{"formula": "TiRh", "space_group": "P4/mmm", "property": "pair of antisites", "of": {"defect": "Rh and Ti on each other's sites", "charge": 0}, "method": {"name": "r²SCAN supercell, relaxed in a fixed cell", "program": "dft", "known_error": "It wasn't checked against measurement; in seven tests a larger cell changed it by up to 0.34 eV, and may change it by more where the two atoms aren't neighbours or leave their sites."}, "notes": ["The remaining notes are on the crystal's structure and ground state.", "A real form can lie above another if it is made at high pressure or temperature. DFT can also misrank two forms, as r²SCAN puts rutile above anatase, and hcp Co above bcc."], "caution": "The crystal's structure or ground state is in some doubt; see the notes after the results.", "structure": {"cell": {"a": 2.945, "c": 3.395}, "sites": [["Ti", "1a", 0, 0, 0], ["Rh", "1d", 0.5, 0.5, 0.5]], "relaxed_in": "r²SCAN", "starting_structure": "a calculated one from the Materials Project"}, "values": {"energy_to_exchange_two_nearby_atoms_eV": null}, "ground_state": {"method": "r²SCAN", "program": "dft", "energy_above_hull_meV_per_atom": 24, "magnetic_order": "antiferromagnetic", "kind_of_order_is_decided_in_this_method": false}, "notes_on_the_results": {"notes": ["Its energy isn't settled. The crystal itself has a lower form, into which the defect lets it relax. With both atoms back on their own sites, the supercell of 48 atoms relaxes to 24 meV per atom under the crystal, or 1.14 eV in all. There Rh has moved furthest, by 0.28 Å, and to within 0.1 Å the space group is P-1. It changes the moments of atoms over 5.0 Å away by up to 0.4 μB, so the supercell has left the crystal's magnetic state. In a supercell of 48 atoms that repeats every 9.3 Å, the calculation gave 1.43 eV for the exchange of Rh–Ti (2.69 Å). The swap is set against the supercell relaxed without it, which lies 1.14 eV under the undistorted crystal. The cell's net moment changed by 0.15 μB. A lone swap's energy in this crystal may be very different, so nothing here counts as a value. A learned potential (PET-OMat) finds the crystal itself ready to distort, as DFT does, so DFT started from the undistorted crystal. Other minima weren't looked for, and one may be lower.", "The remaining notes are on the crystal's structure and ground state.", "The crystal lies 24 meV per atom above another structure of this formula, one built by analogy with a form of ZrRh, in space group Cmcm.", "The magnetic order is undecided, since the lowest states are too close to rank with confidence. DFT often gives a metal weak moments that the real one lacks, so this one's may not be real."]}, "run_times": {"this_property": ["The learned potential PET-OMat, relaxations of a supercell with an antisite pair (48 atoms, 1 defect position): 18 s on 16 vCPUs (Intel Xeon).", "r²SCAN relaxation in a fixed cell, 2 runs (48 atoms, 3×3×3 k-mesh, spin-polarised): 5.3 min (8 steps) and 9.0 min (14 steps) on 16 vCPUs (AMD EPYC).", "r²SCAN single point, 4 runs (spin-polarised): from 30 s (4 atoms, 2,520 k-points) to 1.9 min (48 atoms, 3×3×3 k-mesh) on 16 vCPUs (AMD EPYC), summing to 6.1 min.", "r²SCAN single point (4 atoms, 324 k-points, spin-polarised): 16 s on 4 vCPUs (AMD EPYC).", "r²SCAN single point, 2 runs (48 atoms, 210 k-points, spin-polarised): 6.4 to 12 min each on 32 vCPUs.", "Together these used 15 vCPU-hours.", "Its runs, timed or not, include those on the perfect crystal."]}}